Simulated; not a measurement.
{"film": "amorphous InGaZnO₄ (cooled at 270 K/ps)", "defect": "an oxygen vacancy", "method": "Plane-wave PAW DFT in VASP 6.6.1, with the potentials In_d, Ga_d_GW, Zn, O and H, at 450 eV, in a periodic amorphous cell of about 72 metal atoms, made self-consistent at the one k-point (¼, ¼, ¼). Each run begins with a rough one in PBEsol, which in a charged cell gives a BRMIX warning, as it starts from neutral atoms. Every run is a single point at a structure that r²SCAN relaxed in our DFT code, in a cell that a learned potential had quenched. A defect's structure is a minimum from a search about one site. It needn't be the lowest there, nor its charge the stable one. The cell has one defect for about 100 O, and a uniform background cancels any charge. Its O are matched to the perfect film's by the least movement, which also names any vacant site, and a distance from the defect is from the nearest of that site and its H. r²SCAN and LAK are meta-GGAs, and HSE06 is a screened hybrid. A quadrupole coupling, as NMR sees it, is C_Q = eQV_zz/h, where V_zz is the largest principal value in size of the electric field gradient at the nucleus, with the atoms at rest and no spin. η is that tensor's asymmetry, from 0 to 1, and near 1 the sign of C_Q means little. Q is 2.85783 for ²H, −25.58 for ¹⁷O, 772 for ¹¹⁵In, 107 for ⁷¹Ga and 122 for ⁶⁷Zn, in mb (Pyykkö, Mol. Phys. 116, 1328, 2018), the last good to 8%. The cores are frozen, so their polarisation is left out. The atoms described are any H, any hydroxyl's O, the nearest metal to any H on metal and, where electrons are trapped, the nearby metal or pair of metals whose spheres gain most s electrons in r²SCAN. Beside an H, those must also match the metals that hold the electrons in our DFT code. If that leaves no O or no metal, the most changed one is added, which is that within 4 Å whose 1s level the defect moves most, up or down. In, Ga and Zn count as bonded to O within 2.65, 2.35 and 2.5 Å, and to H within 2.45, 2.2 and 2.25, and H to O within 1.3.", "film's_making": "The film is modelled by 8 cubic, periodic and stoichiometric cells of 168 atoms, with no surface and no hydrogen of their own. A learned potential cooled each from a melt, at 270 K/ps from 1,900 to 700 K, at no pressure. r²SCAN relaxed the cells to zero pressure, though a cube keeps a shear stress of about 1 GPa, and aged them: it put a vacancy (neutral, and +2) or a proton at each O, or a hydride beside each metal atom, relaxed, undid that and relaxed again, and kept any form that was over 0.04 eV lower with no O–O or metal–metal bond. A wider search can still find lower ones. A sputtered or ALD film isn't made so, and its structure may differ.", "known_errors": "Against PySCF's r²SCAN with all electrons in 11 small molecules, the gradients at In, Ga and Zn were on average 10 to 12% too small with the usual potentials, and 2 to 4% with semicore ones, which free the next s and p shells. With either they were about 4% too small at O, and 3% too large at H. In four cells of amorphous InGaZnO₄, semicore potentials raised In's by 10%, Ga's by 9% and Zn's by 4%. No value here is corrected for that. In five defects' cells with the usual potentials, a cutoff of 600 eV or four k-points moved an element's in r²SCAN by under 1% on average. No larger cell was tried, and no second code has repeated a film.", "lab_check": "Against seven measured couplings of Zn, Ga and O in crystalline oxides and hydroxides, r²SCAN's median miss was 20%, which misses our bar of 15%, LAK's 20% and HSE06's 18%. r²SCAN's were 20 to 26% too small at three Ga, 43% at the one Zn, and up to 17% too large at three O. With semicore potentials, which we tried afterwards, its median miss was 18%. We found none at In or H, or in a film.", "series": "Quadrupole couplings: oxygen vacancies in amorphous InGaZnO₄ (cooled at 270 K/ps)", "cell": {"name": "cell 1, site 88", "atoms_with_no_defect": "In24 Ga24 Zn24 O96", "side_Å": 13.06, "film's_density_g/cm³": 5.75}, "charge": "+2", "metals_about_the_vacant_site_in_the_perfect_film": "InGaZn", "atoms_within_4_Å_of_the_defect_or_described_below,_by_their_numbers_in_this_cell,_xyz_in_Å": "the vacant site: 0.00 0.00 0.00; O 81: -0.45 -0.24 -1.73; In 18: 1.53 -0.76 -0.72; Zn 49: -0.44 0.71 1.82; O 159: 1.52 0.87 1.48; Ga 41: -0.73 1.53 -1.85; O 143: -1.97 -0.35 1.52; O 85: 1.85 -1.78 1.30; O 163: -1.97 2.04 -0.54; O 88: 0.77 2.46 -1.51; Ga 44: -2.96 0.79 0.56; O 119: 0.96 -2.52 -1.63; O 138: 2.79 0.60 -1.62; Ga 39: 1.75 -0.62 2.73; O 131: 0.09 -0.37 3.49; In 16: -1.47 -1.64 -2.92; O 141: -1.08 2.20 2.95; Ga 30: 2.45 2.43 1.81", "nuclei": [{"nucleus": "¹⁷O of atom 159", "is": "the most changed O within 4 Å", "neighbours_(and_how_many_O_each_metal_has)": "Ga at 1.85 Å (4 O), Ga at 1.96 Å (4 O), Zn at 2.00 Å (4 O)", "from_the_defect_Å": 2.29, "in_the_perfect_film": "Ga at 1.80 Å (4 O), Ga at 1.86 Å (4 O), In at 2.38 Å (6 O)", "moved_from_there_Å": 0.83, "in_the_perfect_film_in_r²SCAN": {"C_Q_MHz": 4.63, "η": 0.59}, "C_Q_MHz": {"r²SCAN": 3.41, "LAK": 3.27, "HSE06": 3.51}, "η": {"r²SCAN": 0.76, "LAK": 0.73, "HSE06": 0.78}}, {"nucleus": "¹¹⁵In of atom 18", "is": "the most changed metal within 4 Å", "neighbours": "O at 2.06, 2.07, 2.28, 2.29 and 2.40 Å; nearest metal Ga at 3.21 Å", "from_the_defect_Å": 1.85, "in_the_perfect_film": "O at 2.06, 2.15, 2.19, 2.20, 2.21 and 2.38 Å; nearest metal Ga at 3.11 Å", "moved_from_there_Å": 0.49, "in_the_perfect_film_in_r²SCAN": {"C_Q_MHz": -190, "η": 0.65}, "C_Q_MHz": {"r²SCAN": -323, "LAK": -320, "HSE06": -341}, "η": {"r²SCAN": 0.53, "LAK": 0.52, "HSE06": 0.52}}], "other_atoms_within_4_Å": {"columns": "the atom (and its neighbours), its distance from the defect in Å, C_Q in MHz in the perfect film in r²SCAN, the same here in r²SCAN, LAK and HSE06, and η here in r²SCAN", "rows": ["O 81 (In2Ga) 1.81 5.85 5.77 5.26 6.07 0.44", "Zn 49 (4 O) 2.01 25.8 -22.2 -22.3 -23.4 0.84", "Ga 41 (4 O) 2.51 23.4 20.7 20.8 21.5 0.40", "O 143 (GaZn2) 2.51 -4.95 4.57 4.33 4.70 0.53", "O 85 (In3Ga) 2.88 1.80 2.35 2.11 2.51 0.75", "O 163 (InGa2Zn) 2.89 0.96 1.47 1.32 1.54 0.56", "O 88 (In2Ga) 2.99 5.21 4.66 -4.35 4.91 0.99", "Ga 44 (4 O) 3.12 35.7 28.5 28.6 29.7 0.64", "O 119 (In3) 3.15 4.59 3.74 3.42 3.98 0.88", "O 138 (In2Ga) 3.28 2.71 -4.67 -4.31 -4.95 0.88", "Ga 39 (4 O) 3.30 15.8 26.3 26.5 27.2 0.08", "O 131 (InGaZn2, was InGaZn) 3.51 -2.39 -3.43 -3.27 -3.56 0.72", "In 16 (4 O) 3.66 -202 282 276 297 0.36", "O 141 (InZn3) 3.84 1.87 2.17 2.10 2.25 0.58", "Ga 30 (4 O) 3.90 -17.7 14.8 14.9 15.5 0.23"]}, "run_times": ["r²SCAN ground state, with core levels and field gradients, in VASP, 2 runs (167 to 168 atoms): 705 to 793 s each on 16 vCPUs (AMD EPYC).", "LAK ground state, with core levels and field gradients, in VASP (167 atoms): 1,006 s on 16 vCPUs (AMD EPYC).", "HSE06 ground state, with core levels and field gradients, in VASP (167 atoms): 3,090 s on 16 vCPUs (Intel Xeon)."]}